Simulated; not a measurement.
{"formula": "InAlO3", "space_group": "Pnma", "property": "relaxed structure and formation energy", "method": {"name": "r²SCAN", "program": "dft", "known_error": "On oxides and halides in our tests, it missed measured formation enthalpies by 0.07 eV per atom and volumes by 1% on average. Its competing phases and elements may have used any of our builds. Put on one zero, their energies agreed within 0.13 meV per atom in nine of ten, but about one magnetic run in fifty ended in another state."}, "notes": ["A learned potential took the relaxation's first steps, and DFT finished it. No distortion of lower symmetry was looked for, except any that an order of spins or orbitals brings, so the crystal may be unstable against one.", "The hull is built from a list of measured and predicted phases of these elements, in the same method. Most of those were relaxed by a learned potential and then loosely by DFT, which in a few left the potential's cell as it was.", "A label such as O1 counts that element's sites, in the structure's order.", "The formation energy is relative to tetragonal In, fcc Al and O₂ molecules.", "The relaxed crystal is itself among the listed phases, one from the Materials Project.", "The gap in r²SCAN is typically 20 to 30% too narrow, by our tests."], "values": {"formation_energy_eV_per_atom": -2.533, "energy_above_hull_meV_per_atom": 47, "cohesive_energy_eV_per_atom": 5.44, "band_gap_eV": 3.21, "gap_is_direct": true, "least_direct_gap_eV": 3.21, "density_g_per_cm3": 6.44, "volume_Å3_per_atom": 9.79, "magnetic_order": "none", "dimensions_of_bonding": 3, "is_polar": false, "nearest_neighbours_Å": {"Al–O": 1.91, "In–O": 2.12}, "neighbours": {"In": "8 O at 2.12 to 2.64 Å [1 more O at 3.04 Å]", "Al": "6 O (4 at 1.91 and 2 at 1.94 Å) [AlO₆ octahedron]", "O1": "2 Al at 1.94 Å and 2 In at 2.12 and 2.19 Å", "O2": "2 Al at 1.91 Å (145° apart) and 3 In (1 at 2.15, 1 at 2.39 and 1 at 2.64 Å)"}, "shortest_distances_of_other_pairs_Å": {"In–Al": 2.97, "In–In": 3.52, "Al–Al": 3.64}, "lowest_mixture_of_other_formulas": [{"formula": "Al2O3", "space_group": "R-3c", "share_of_atoms": 0.5, "formation_energy_eV_per_atom": -3.308, "structure_is_from": "the Materials Project"}, {"formula": "In2O3", "space_group": "Ia-3", "share_of_atoms": 0.5, "formation_energy_eV_per_atom": -1.851, "structure_is_from": "the Materials Project"}], "energy_above_that_mixture_meV_per_atom": 47}, "structure": {"cell": {"a": 5.243, "b": 7.387, "c": 5.054}, "sites": [["In", "4c", 0.0562, 0.25, 0.4817], ["Al", "4a", 0, 0, 0], ["O", "4c", 0.4557, 0.25, 0.6113], ["O", "8d", 0.2006, 0.5587, 0.6973]], "relaxed_in": "r²SCAN", "before_relaxation": {"source": "a calculated one from the Open Quantum Materials Database", "space_group": "Pnma", "cell": {"a": 5.259, "b": 7.411, "c": 5.081}, "sites": [["In", "4c", 0.0547, 0.25, 0.4822], ["Al", "4a", 0, 0, 0], ["O", "4c", 0.4561, 0.25, 0.6105], ["O", "8d", 0.2013, 0.5581, 0.6978]]}}, "notes_on_the_results": {"notes": ["Through its 8 O, In shares faces with 2 Al, edges with 4 In and 4 Al, and corners with 6 In and 2 Al. Through its 6 O, Al shares faces with 2 In, edges with 4 In, and corners with 2 In and 6 Al (Al–O–Al 144 to 145°).", "Another structure of this formula, one from the Materials Project in space group P6_3/mmc, lies 15 meV per atom below the crystal. That structure has a formation energy of −2.548 eV per atom and 10.9 Å³ per atom, and is listed with 10 atoms in its primitive cell. On its own mesh of k-points, that structure's gap is 3.0 eV in r²SCAN.", "No moments survive from a start with parallel spins.", "The band gap is direct, at Γ."]}, "run_times": {"relaxation_and_ground_state": ["The learned potential PET-MAD, first guess at the structure, which DFT may not use (20 atoms): 20 s on 4 vCPUs (AMD EPYC).", "r²SCAN single point, 2 runs (20 atoms): 15 s (75 k-points, spin-polarised) and 15 s (200 k-points) on 4 vCPUs (AMD EPYC).", "r²SCAN relaxation (20 atoms, 75 k-points, 6 steps): 7 s on 16 vCPUs (AMD EPYC).", "r²SCAN single point with band energies (20 atoms, 75 k-points, bands at 90 k-points): 8 s on 16 vCPUs (AMD EPYC).", "r²SCAN single point with band energies, 2 runs (20 atoms, 75 k-points): 7 s (bands at 8 k-points) and 10 s (bands at 5 k-points) on 4 vCPUs (AMD EPYC).", "Together these used 8.5 vCPU-minutes."]}}